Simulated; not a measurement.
{"formula": "Sr2YBiO6", "space_group": "R-3", "property": "Bader charges", "method": {"name": "r²SCAN, with Bader's analysis of the density", "program": "our DFT code", "known_error": "In our tests on over 100 crystals, our DFT code's and VASP's mean charges of an element differed by 0.01 e in the median, and by about 0.3 e at most, in perchlorates, where our DFT code's match a calculation with all the electrons."}, "notes": ["A Bader charge is not an oxidation state: in a salt it's usually smaller, and in an alloy it also counts how the atoms share the space.", "Our own script averages the atoms' charges, and gives any maximum of the density on a bond between two like atoms of a non-metal or metalloid to those atoms.", "The values leave out spin–orbit coupling.", "The remaining notes are on the crystal's structure and ground state.", "The gap in r²SCAN is typically 20 to 30% too narrow, by our tests."], "structure": {"cell": {"a": 5.992, "c": 14.419}, "sites": [["Sr", "6c", 0, 0, 0.2566], ["Y", "3a", 0, 0, 0], ["Bi", "3b", 0, 0, 0.5], ["O", "18f", 0.0164, 0.426, 0.2501]], "relaxed_in": "r²SCAN", "starting_structure": "a calculated one from the Open Quantum Materials Database"}, "values": {"mean_charges_e": {"Sr": 1.63, "Y": 2.22, "Bi": 2.62, "O": -1.35}, "mean_basin_volumes_Å3": {"Sr": 17.3, "Y": 12.1, "Bi": 12.1, "O": 15.1}}, "ground_state": {"method": "r²SCAN", "program": "our DFT code", "energy_above_hull_meV_per_atom": 16, "magnetic_order": "none"}, "notes_on_the_results": {"notes": ["The remaining notes are on the crystal's structure and ground state.", "The crystal lies 16 meV per atom above another structure of this formula, one built by analogy with a form of Sr₂DyBiO₆, in space group P2_1/c."]}, "run_times": {"this_property": ["Our DFT code, r²SCAN single point with Bader charges (10 atoms, 7×7×7 k-mesh): 17 s on 4 vCPUs (AMD EPYC)."]}}